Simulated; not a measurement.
{"material": "HfO2 with Lu on 6.25% of the cation sites and compensating vacancies on 1.56% of the O sites, as a (001) film at -2% biaxial strain", "series": ["HfO2 with 2 X on cation sites and 1 anion vacancy, in a cell of 32 formula units, as a (001) film at -2% strain: the element X changes", "Fluorite oxides with 2 Lu on cation sites and 1 anion vacancy, in a cell of 32 formula units, as a (001) film at -2% strain: the host changes", "HfO2 with 2 Lu on cation sites and 1 anion vacancy, in a cell of 32 formula units, as a (001) film: the strain changes"], "method": "Plane-wave PAW DFT in our DFT code, with static nuclei, in a neutral periodic cell of 32 formula units, Hf30Lu2O63. Structures were searched with the learned potential PET-MAD, which also proposed the steps, and relaxed on r²SCAN+rVV10's forces at the k-point (¼, ¼, ¼). Values in r²SCAN, PBEsol and LDA are each relaxed again in that functional, on its own lattice, and HSE06's are single points on the r²SCAN+rVV10 structures. Energies, gaps and charges are taken on four k-points that include Γ, after a search for lower electronic states, which also tries spin in the main method, and in the others if the gap is narrow. A gap is between the last filled and the first empty level there, a defect's included. The smooth cutoff is centred at 570 eV, or 510 eV in HSE06. The film is a bulk cell with no surfaces, whose plane is held at this strain from the same composition's stress-free polar phase (positive is tensile). It can stretch and shear out of that plane. The polar phase's long axis is a, its polar and spacer layers alternate along b, and its polar axis is c. Space groups are those of the pure oxides. The starting state was tested for a plateau by relaxing its atoms further, towards 0.001 eV/Å, and then its cell if they moved, and any fall of over 0.5 meV per formula unit was kept. The reversed states and any minimum on a route weren't tested so. The cations are in one fixed quasi-random arrangement. Coordinations are Hoppe's effective ones, with their weighted bond lengths. The dopants' and vacancies' sites aren't searched again in the reversed state, so it can differ in energy. Uniform reversal is a climbing elastic band on which the rows of anions along c are held in step, as is the ions' net shift along a and b. The atoms are otherwise free. A barrier is its top over the starting state. That top wasn't tested for a second unstable direction, so a lower way may lie beside it. The polarisation is half the charge that a reversal moves along c, by Berry phases. Those phases, and the images' and the reversed state's energies, are at (¼, ¼, ¼). The steepest slope is the field along c at which the band's own path would run downhill throughout. Nothing is relaxed in a field, so it only estimates the intrinsic coercive field. Real films switch by nuclei and moving walls, at lower fields. The free path holds no atoms, and its barrier depends on the cell's size. It was searched with PET-MAD, on which its way between the saddles rests. The other methods have only the saddle that is highest in the main one.", "known_errors": ["The checks against measurements give mean differences, for r²SCAN+rVV10 unless another method is named. Our marks were set beforehand. A value's is in brackets, and changes between compositions or stresses have to be within 50% of their size, with 80% going the right way.", "The polarisation by the tetragonal route, against spontaneous ones inferred from Y-doped HfO2 films: 12% off on 3 values (mark 20%). This met our marks.", "That polarisation, against √3 times the remanent one of (111) HfO2 films with Ce, Y or Zr: 2.1 times as large on 5 values (mark 20%); the changes are 46% off; 2 of 2 go the right way. This missed our marks. A remanent value counts only the part of a film that is polar and switches.", "The steepest slope of a uniform reversal's energy against its polarisation, on the route where it's least, against the coercive fields along c of (111) HfO2 films with Ce, Y or Zr: 7.7 times as large on 5 values (mark 50%). This missed our marks. Films switch by nuclei and moving walls.", "Barriers have no measured values. Other dopants weren't checked, nor the effects of vacancies or strain.", "VASP's r²SCAN+rVV10 differs by 4% on 22 barriers (of 74 meV per formula unit on average).", "In undoped crystals, on 24 barriers (of 106 meV per formula unit on average), the differences from the RPA are 5% for r²SCAN+rVV10, 7% for r²SCAN, 5% for PBEsol, 9% for LDA and 12% for HSE06.", "The free path is searched twice, the second time harder, and the lower sound one is kept. ", "Our DFT code warns that the Berry phases' mesh is coarse, but 2×2×4 k-points changed 15 polarisations by 0.3% at most.", "Another quasi-random arrangement of the dopants changed 48 uniform barriers by 11% on average, and 37 meV per formula unit at most."], "doubts": ["Some of these results are doubtful; see the notes after them."], "starting_state": {"r²SCAN+rVV10": {"a_b_c_A": [5.134, 4.929, 5.136], "angles_deg": [89.7, 89.9, 90.0], "volume_per_cation_site_A3": 32.48, "by_element": {"Lu": {"coordination": 6.3, "bond_A": 2.196, "bader_charge_e": 2.2}, "Hf": {"coordination": 6.7, "bond_A": 2.113, "bader_charge_e": 2.72}, "O": {"coordination": 3.4, "bond_A": 2.115, "bader_charge_e": -1.37}}, "mean_anion_shifts_from_fluorite_A": {"tetragonal_along_a": 0.329, "polar_along_c": 0.285, "antipolar_along_c": 0.285}, "mean_stress_in_the_plane_GPa": -10.1}, "gap_eV": {"r²SCAN+rVV10": 3.75, "HSE06": 4.92}}, "uniform_reversal": {"by the tetragonal structure": {"motion": "The threefold oxygens go back through their fluorite sites, and the same layers end polar.", "barrier_meV_per_formula_unit": {"r²SCAN+rVV10": 64.7, "r²SCAN": 65.0, "PBEsol": 59.5, "LDA": 55.8, "HSE06": 57.9}, "polarisation_uC_per_cm2": {"r²SCAN+rVV10": 55.2, "r²SCAN": 53.9, "PBEsol": 55.5, "LDA": 57.1}, "steepest_slope_as_a_field_there_and_back_MV_per_cm": {"r²SCAN+rVV10": [15.7, 13.2], "r²SCAN": [15.9, 13.0], "PBEsol": [14.5, 12.2], "LDA": [14.0, 12.0]}, "reversed_state's_energy_meV_per_formula_unit": {"r²SCAN+rVV10": 13.5, "r²SCAN": 13.4, "PBEsol": 12.4, "LDA": 12.3}, "r²SCAN+rVV10": {"tetragonal_minimum": "yes", "anions'_mean_travel_against_the_cations_A": 0.564, "effective_charge_of_an_anion_over_that_travel_e": -2.02, "images": {"charge_switched_uC_per_cm2": [0.0, 6.5, 13.4, 21.4, 31.3, 41.3, 53.6, 67.4, 79.6, 88.5, 96.6, 103.9, 110.5], "energy_meV_per_formula_unit": [0.0, 9.0, 30.1, 51.9, 61.3, 55.1, 47.7, 56.5, 64.4, 58.2, 40.7, 21.8, 13.5], "largest_force_left_eV_per_A": 0.04}}, "top": {"r²SCAN+rVV10": {"a_b_c_A": [5.134, 4.929, 5.127], "angles_deg": [90.8, 90.0, 90.0], "volume_per_cation_site_A3": 32.43, "by_element": {"Lu": {"coordination": 6.8, "bond_A": 2.216, "bader_charge_e": 2.21}, "Hf": {"coordination": 6.6, "bond_A": 2.115, "bader_charge_e": 2.73}, "O": {"coordination": 3.4, "bond_A": 2.121, "bader_charge_e": -1.37}}, "mean_anion_shifts_from_fluorite_A": {"tetragonal_along_a": 0.256, "polar_along_c": -0.113, "antipolar_along_c": -0.089}, "mean_stress_in_the_plane_GPa": -10.2}, "gap_eV": {"r²SCAN+rVV10": 4.28, "HSE06": 5.51}}}, "with the layers changing roles": {"motion": "The spacer layers turn polar as the polar ones turn into spacers. Halfway is the Pbcn structure, or the tetragonal one where the antipolar shift vanishes.", "barrier_meV_per_formula_unit": {"r²SCAN+rVV10": 71.5, "r²SCAN": 71.9, "PBEsol": 65.7, "LDA": 61.8, "HSE06": 64.6}, "polarisation_uC_per_cm2": {"r²SCAN+rVV10": 55.7, "r²SCAN": 54.0, "PBEsol": 55.4, "LDA": 56.8}, "steepest_slope_as_a_field_there_and_back_MV_per_cm": {"r²SCAN+rVV10": [15.2, 13.3], "r²SCAN": [15.3, 13.3], "PBEsol": [14.2, 12.4], "LDA": [13.7, 12.1]}, "reversed_state's_energy_meV_per_formula_unit": {"r²SCAN+rVV10": 19.1, "r²SCAN": 19.1, "PBEsol": 19.6, "LDA": 20.5}, "antipolar_shift_near_halfway_A": {"r²SCAN+rVV10": 0.01, "r²SCAN": 0.01, "PBEsol": 0.01, "LDA": 0.01}, "r²SCAN+rVV10": {"anions'_mean_travel_against_the_cations_A": 0.568, "effective_charge_of_an_anion_over_that_travel_e": -2.02, "images": {"charge_switched_uC_per_cm2": [0.0, 9.0, 19.6, 33.1, 40.0, 47.6, 54.6, 61.9, 70.3, 80.0, 91.5, 102.2, 111.5], "energy_meV_per_formula_unit": [0.0, 15.1, 46.2, 62.4, 59.7, 54.6, 52.8, 56.4, 65.5, 71.5, 59.7, 32.3, 19.1], "largest_force_left_eV_per_A": 0.03}}, "top": {"r²SCAN+rVV10": {"a_b_c_A": [5.134, 4.929, 5.126], "angles_deg": [90.2, 90.8, 90.0], "volume_per_cation_site_A3": 32.42, "by_element": {"Lu": {"coordination": 6.7, "bond_A": 2.213, "bader_charge_e": 2.21}, "Hf": {"coordination": 6.6, "bond_A": 2.114, "bader_charge_e": 2.73}, "O": {"coordination": 3.3, "bond_A": 2.119, "bader_charge_e": -1.37}}, "mean_anion_shifts_from_fluorite_A": {"tetragonal_along_a": 0.257, "polar_along_c": -0.113, "antipolar_along_c": 0.1}, "mean_stress_in_the_plane_GPa": -10.5}, "gap_eV": {"r²SCAN+rVV10": 4.21, "HSE06": 5.4}}}, "across the cation planes": {"motion": "The threefold oxygens go on through a plane of cations, by the Pbcm structure. That moves charge the opposite way to the other two routes.", "barrier_meV_per_formula_unit": {"r²SCAN+rVV10": 148.5, "r²SCAN": 158.9, "PBEsol": 146.4, "LDA": 145.2, "HSE06": 167.2}, "polarisation_uC_per_cm2": {"r²SCAN+rVV10": 66.6, "r²SCAN": 67.4, "PBEsol": 66.5, "LDA": 67.0}, "steepest_slope_as_a_field_there_and_back_MV_per_cm": {"r²SCAN+rVV10": [21.0, 20.5], "r²SCAN": [21.4, 21.3], "PBEsol": [20.9, 21.1], "LDA": [22.1, 21.4]}, "reversed_state's_energy_meV_per_formula_unit": {"r²SCAN+rVV10": 2.1, "r²SCAN": 2.2, "PBEsol": 2.0, "LDA": 1.9}, "r²SCAN+rVV10": {"anions'_mean_travel_against_the_cations_A": 0.694, "effective_charge_of_an_anion_over_that_travel_e": -1.98, "images": {"charge_switched_uC_per_cm2": [0.0, 7.2, 16.7, 28.0, 40.3, 53.1, 66.6, 82.4, 104.6, 126.0, 133.2], "energy_meV_per_formula_unit": [0.0, 10.1, 44.6, 92.2, 133.1, 148.1, 135.5, 137.5, 93.7, 11.8, 2.1], "largest_force_left_eV_per_A": 0.06}}, "top": {"r²SCAN+rVV10": {"a_b_c_A": [5.134, 4.929, 5.098], "angles_deg": [89.8, 89.9, 90.0], "volume_per_cation_site_A3": 32.24, "by_element": {"Lu": {"coordination": 6.0, "bond_A": 2.194, "bader_charge_e": 2.19}, "Hf": {"coordination": 6.3, "bond_A": 2.108, "bader_charge_e": 2.71}, "O": {"coordination": 3.2, "bond_A": 2.104, "bader_charge_e": -1.36}}, "mean_anion_shifts_from_fluorite_A": {"tetragonal_along_a": 0.377, "polar_along_c": 0.562, "antipolar_along_c": 0.571}, "mean_stress_in_the_plane_GPa": -5.9}, "gap_eV": {"r²SCAN+rVV10": 3.46, "HSE06": 4.6}}}}, "easiest_uniform_route": {"r²SCAN+rVV10": "by the tetragonal structure", "r²SCAN": "by the tetragonal structure", "PBEsol": "by the tetragonal structure", "LDA": "by the tetragonal structure", "HSE06": "by the tetragonal structure"}, "lowest_free_path_found": {"search": "PET-MAD relaxed 14 paths, towards 3 reversed states. The one that was kept, by its r²SCAN+rVV10 top, began as the route across the cation planes, taken by single rows of oxygen. It has 9 high summits in PET-MAD, of which r²SCAN+rVV10 refined 1.", "barrier_meV_per_formula_unit": {"r²SCAN+rVV10": 29.9, "r²SCAN": 29.0, "PBEsol": 27.6, "LDA": 31.0, "HSE06": 30.9}, "PET-MAD": {"deepest_well_on_the_way_under_both_polar_states_meV_per_formula_unit": 42}, "r²SCAN+rVV10": {"barrier_eV_per_cell": 0.96, "barrier_over_the_lowest_uniform_one": 0.46, "rows_of_oxygen_at_the_top": {"under a fifth of the way": 0, "on their way": 3, "over four fifths of the way": 5}}, "top": {"r²SCAN+rVV10": {"a_b_c_A": [5.134, 4.929, 5.162], "angles_deg": [92.6, 90.2, 90.0], "volume_per_cation_site_A3": 32.62, "by_element": {"Lu": {"coordination": 6.4, "bond_A": 2.196, "bader_charge_e": 2.2}, "Hf": {"coordination": 6.6, "bond_A": 2.109, "bader_charge_e": 2.72}, "O": {"coordination": 3.4, "bond_A": 2.11, "bader_charge_e": -1.36}}, "mean_anion_shifts_from_fluorite_A": {"tetragonal_along_a": 0.299, "polar_along_c": 0.868, "antipolar_along_c": 0.862}, "mean_stress_in_the_plane_GPa": -9.3}, "gap_eV": {"r²SCAN+rVV10": 3.94, "HSE06": 5.12}}}, "changes": {"from": "HfO2 with Lu on 6.25% of the cation sites and compensating vacancies on 1.56% of the O sites, as a (001) film at 0% biaxial strain", "the barrier to uniform reversal by the tetragonal structure, in meV per formula unit": {"r²SCAN+rVV10": -5.4, "r²SCAN": -5.7, "PBEsol": -6.6, "LDA": -7.9, "HSE06": -8.4, "methods_agree_on_the_sign": "yes"}, "the barrier to uniform reversal with the layers changing roles, in meV per formula unit": {"r²SCAN+rVV10": 4.0, "r²SCAN": 4.7, "PBEsol": 2.9, "LDA": 0.0, "HSE06": 2.7, "methods_agree_on_the_sign": "too close to tell"}, "the barrier to uniform reversal across the cation planes, in meV per formula unit": {"r²SCAN+rVV10": -22.3, "r²SCAN": -23.7, "PBEsol": -24.7, "LDA": -24.1, "HSE06": -31.9, "methods_agree_on_the_sign": "yes"}, "the barrier on the lowest free path found, in meV per formula unit": {"r²SCAN+rVV10": -3.9, "r²SCAN": -4.1, "PBEsol": -3.2, "LDA": -2.5, "HSE06": -3.8, "methods_agree_on_the_sign": "yes", "note": "The other case's record lists a doubt on this."}, "the polarisation that reverses by the tetragonal structure, in μC/cm²": {"r²SCAN+rVV10": 5.4, "r²SCAN": 5.9, "PBEsol": 5.4, "LDA": 4.8, "methods_agree_on_the_sign": "yes"}, "the polarisation that reverses across the cation planes, in μC/cm²": {"r²SCAN+rVV10": -0.6, "r²SCAN": -1.0, "PBEsol": -0.5, "LDA": 0.1, "methods_agree_on_the_sign": "too close to tell"}}, "r²SCAN+rVV10_structure_at_the_top_by_the_tetragonal_structure": {"cell_A": [[10.267, 0.0, 0.0], [0.0, 9.857, 0.0], [-0.008, -0.146, 10.253]], "fractional_positions": {"Lu": "0.9909 0.0057 0.0267; 0.2493 0.5097 0.2797", "Hf": "0.9917 0.0071 0.5286; 0.0154 0.2474 0.2756; 0.0044 0.2510 0.7774; 0.9951 0.5075 0.0285; 0.9931 0.5018 0.5225; 0.0114 0.7532 0.2727; 0.0060 0.7470 0.7785; 0.2548 0.0023 0.2737; 0.2530 0.9984 0.7713; 0.2375 0.2371 0.0109; 0.2394 0.2459 0.5283; 0.2543 0.5057 0.7774; 0.2444 0.7507 0.0234; 0.2386 0.7427 0.5274; 0.4944 0.0027 0.0231; 0.4900 0.0036 0.5265; 0.5124 0.2406 0.2837; 0.5004 0.2509 0.7781; 0.5122 0.5110 0.0137; 0.4928 0.5044 0.5223; 0.5089 0.7427 0.2747; 0.5042 0.7513 0.7704; 0.7634 0.0073 0.2822; 0.7557 0.0078 0.7774; 0.7362 0.2464 0.0322; 0.7394 0.2450 0.5323; 0.7607 0.5055 0.2769; 0.7601 0.5085 0.7755; 0.7437 0.7566 0.0251; 0.7427 0.7469 0.5255", "O": "0.1444 0.1230 0.1481; 0.1079 0.1130 0.3949; 0.1411 0.1127 0.6443; 0.1113 0.1217 0.8928; 0.1149 0.3708 0.1334; 0.1535 0.3622 0.3940; 0.0867 0.3596 0.6318; 0.1554 0.3646 0.8788; 0.1416 0.6245 0.1384; 0.1047 0.6217 0.3985; 0.1427 0.6109 0.6464; 0.1085 0.6162 0.8939; 0.1033 0.8691 0.1409; 0.1676 0.8623 0.3840; 0.0881 0.8607 0.6325; 0.1547 0.8625 0.8820; 0.3895 0.1573 0.1425; 0.3585 0.1355 0.4013; 0.3904 0.1304 0.6525; 0.3559 0.1222 0.8953; 0.4107 0.3897 0.3705; 0.3426 0.3826 0.6380; 0.3965 0.3734 0.9118; 0.3971 0.6123 0.1476; 0.3646 0.6432 0.4066; 0.3917 0.6285 0.6528; 0.3622 0.6280 0.8999; 0.3449 0.8936 0.1251; 0.4183 0.8977 0.3678; 0.3425 0.8840 0.6270; 0.4022 0.8824 0.8792; 0.6395 0.1101 0.1510; 0.6122 0.1101 0.4036; 0.6374 0.1184 0.6528; 0.6023 0.1291 0.9014; 0.5774 0.3618 0.1344; 0.6648 0.3567 0.3812; 0.5872 0.3628 0.6347; 0.6528 0.3776 0.8896; 0.6516 0.6147 0.1398; 0.6083 0.6087 0.3912; 0.6425 0.6148 0.6414; 0.6124 0.6287 0.8883; 0.5853 0.8552 0.1268; 0.6650 0.8543 0.3753; 0.5903 0.8633 0.6312; 0.6496 0.8789 0.8900; 0.8848 0.1440 0.1574; 0.8615 0.1394 0.4063; 0.8900 0.1374 0.6522; 0.8515 0.1430 0.8989; 0.8417 0.3944 0.1210; 0.9133 0.3955 0.3684; 0.8382 0.3936 0.6246; 0.9099 0.3969 0.8739; 0.8967 0.6349 0.1537; 0.8574 0.6356 0.4024; 0.8926 0.6370 0.6509; 0.8594 0.6360 0.9041; 0.8413 0.8879 0.1354; 0.9156 0.8952 0.3765; 0.8351 0.8979 0.6204; 0.8984 0.8874 0.8704"}}, "notes_on_the_results": {"doubts": ["In PET-MAD the free path passes through a structure 42 meV per formula unit below both polar states. The barrier that is given counts from the start, and the climb out of that structure is larger."]}, "run_times": ["tighter r²SCAN+rVV10 relaxations of the phases in our DFT code, 7 runs (95 atoms): 58 to 92 s each on 8 vCPUs (AMD EPYC, AMD EPYC 9755).", "one route's r²SCAN+rVV10 relaxations and elastic bands in our DFT code, with starts and steps from PET-MAD, 3 runs (95 atoms): 930 to 1,146 s each on 8 vCPUs (AMD EPYC 9755).", "a search for paths with PET-MAD, and its r²SCAN+rVV10 saddles in our DFT code, 2 runs (95 atoms): 920 to 1,371 s each on 16 vCPUs (Intel Xeon 6975P-C).", "r²SCAN+rVV10 single points in our DFT code, with a search for lower electronic states and Bader charges (95 atoms): 2,628 s on 8 vCPUs (AMD EPYC 9755).", "the phases, bands and saddle relaxed again in r²SCAN, in our DFT code, with steps from PET-MAD (95 atoms): 2,653 s on 8 vCPUs (AMD EPYC 9755).", "tighter r²SCAN relaxations of the phases in our DFT code (95 atoms): 493 s on 8 vCPUs (AMD EPYC 9755).", "r²SCAN single points in our DFT code, with a search for lower electronic states (95 atoms): 1,354 s on 8 vCPUs (AMD EPYC 9755).", "the phases, bands and saddle relaxed again in PBEsol, in our DFT code, with steps from PET-MAD (95 atoms): 1,670 s on 8 vCPUs (AMD EPYC 9755).", "tighter PBEsol relaxations of the phases in our DFT code (95 atoms): 452 s on 8 vCPUs (AMD EPYC 9755).", "PBEsol single points in our DFT code, with a search for lower electronic states (95 atoms): 388 s on 8 vCPUs (AMD EPYC 9755).", "the phases, bands and saddle relaxed again in LDA, in our DFT code, with steps from PET-MAD (95 atoms): 2,106 s on 8 vCPUs (AMD EPYC 9755).", "tighter LDA relaxations of the phases in our DFT code (95 atoms): 269 s on 8 vCPUs (AMD EPYC 9755).", "LDA single points in our DFT code, with a search for lower electronic states (95 atoms): 254 s on 8 vCPUs (AMD EPYC 9755).", "HSE06 single points in our DFT code, with a search for lower electronic states (95 atoms): 91 s on one H100.", "r²SCAN+rVV10 single points in our DFT code, with a search for lower electronic states and Berry phases (95 atoms): 2,886 s on 8 vCPUs (AMD EPYC 9755).", "r²SCAN single points in our DFT code, with a search for lower electronic states and Berry phases (95 atoms): 3,018 s on 8 vCPUs (AMD EPYC 9755).", "PBEsol single points in our DFT code, with a search for lower electronic states and Berry phases (95 atoms): 793 s on 8 vCPUs (AMD EPYC 9755).", "LDA single points in our DFT code, with a search for lower electronic states and Berry phases (95 atoms): 820 s on 8 vCPUs (AMD EPYC 9755)."]}